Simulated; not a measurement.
{"formula": "EuYAuTe3", "space_group": "Cmcm", "property": "band gap", "method": {"name": "HSE06, without phonons or spin–orbit coupling", "program": "our DFT code", "known_error": "In our tests on three rock-salt chalcogenides of divalent europium, HSE06's gap was 1 to 1.5 eV narrower than the measured one, and we have no test on its other compounds."}, "notes": ["The least direct gap is taken within one spin.", "With divalent europium this gap depends on the code: VASP's is usually about 0.3 eV narrower than our DFT code's.", "Spin–orbit coupling, which is left out, may narrow this gap.", "In our tests on 257 tellurides, it took 0.2 eV off the gap in the median, and up to 0.6.", "HSE06's band edges were sought on its k-mesh, at points where the ground state's bands lie at or near their edges, and where its own levels pointed to a narrower gap. So a place that symmetry doesn't fix is usually taken from those bands, and is only rough.", "HSE06 with spin–orbit coupling isn't set up here for magnets.", "Coordinates of k are in the reciprocal axes of the conventional cell.", "The remaining notes are on the crystal's structure and ground state.", "r²SCAN can make the volume of a compound of divalent Eu 5% too small.", "r²SCAN puts europium's filled 4f states too high, so the real gap may be much wider than r²SCAN's.", "The ground state's two gaps alone don't show whether spin–orbit coupling has inverted the bands.", "r²SCAN+rVV10 can choose the wrong magnetic order, or give one to a crystal that really has none."], "caution": "The crystal's structure or ground state is in some doubt; see the notes after the results.", "values": {"band_gap_eV": 1.01, "gap_type": "indirect", "valence_top_at": "Γ", "conduction_bottom_at": "near k = (0, 0.65, 0)", "least_direct_gap_eV": 1.19, "least_direct_gap_at": "near k = (0, 0.65, 0)", "band_gap_with_spin_orbit_eV": null}, "structure": {"cell": {"a": 4.321, "b": 14.478, "c": 11.292}, "sites": [["Eu", "4c", 0, 0.2342, 0.25], ["Y", "4a", 0, 0, 0], ["Au", "4c", 0, 0.5323, 0.25], ["Te", "4c", 0, 0.9085, 0.25], ["Te", "8f", 0, 0.3536, 0.5559]], "relaxed_in": "r²SCAN+rVV10", "starting_structure": "a calculated one from the Alexandria database"}, "ground_state": {"method": "r²SCAN+rVV10", "program": "our DFT code", "energy_above_hull_meV_per_atom": 14, "band_gap_eV": 0.23, "band_gap_with_spin_orbit_eV": 0.09, "magnetic_order": "ferromagnetic", "kind_of_order_is_decided_in_this_method": false}, "notes_on_the_results": {"notes": ["At their nearest, the two edges' k-points lie 0.28 Å⁻¹ apart.", "Both edges belong to the majority spin.", "The remaining notes are on the crystal's structure and ground state.", "The magnetic order is undecided, since the lowest states are too close to rank with confidence.", "The gap depends on the order: in r²SCAN+rVV10 and on the same k-points, another state, with opposed spins and no net moment, has a gap that is 0.13 eV wider."]}, "run_times": {"this_property": ["Our DFT code, HSE06 single point with band energies (12 atoms, 24 k-points, bands at 5 k-points, spin-polarised): 92 s on 16 vCPUs (Intel Xeon)."]}}